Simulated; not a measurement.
{"formula": "KNaRuF6", "space_group": "P-31c", "property": "magnetic ordering temperature, exchange couplings and magnons", "method": {"name": "r²SCAN fit to collinear orders' energies, with a classical Monte Carlo", "program": "The DFT code and UppASD 6.0.2", "known_error": "On insulators in our tests, it came within a quarter of the measured ordering temperature for 8 of 17, and was mostly too high."}, "notes": ["These values belong to the calculated collinear order, which may well not be the real one, and another order would have others.", "The Curie–Weiss temperature is much rougher than an ordering temperature, and can have the wrong sign where couplings compete.", "With the same couplings, quantum spins S would have mean-field and Curie–Weiss temperatures (S + 1)/S times as large as these classical ones.", "The remaining notes are on the crystal's structure and ground state.", "r²SCAN can choose the wrong magnetic order, or give one to a crystal that really has none."], "caution": "Some of these results are doubtful; see the notes after them.", "structure": {"cell": {"a": 5.656, "c": 10.941}, "sites": [["K", "2b", 0, 0, 0], ["Na", "2c", "1/3", "2/3", 0.25], ["Ru", "2d", "2/3", "1/3", 0.25], ["F", "12i", 0.0487, 0.391, 0.6496]], "relaxed_in": "r²SCAN", "starting_structure": "a calculated one from the Alexandria database"}, "values": {"curie_temperature_K": null}, "ground_state": {"method": "r²SCAN", "program": "dft", "energy_above_hull_meV_per_atom": 21, "magnetic_order": "ferromagnetic", "kind_of_order_is_decided_in_this_method": false}, "notes_on_the_results": {"notes": ["Those differ slightly, which adds to the error of any difference between the runs, and can by itself fail a check.", "The fit is too poor for any of the figures below to be given as a value. Such a misfit comes from couplings of more than two spins, from orbitals that are filled differently in different orders, or from longer couplings than could be fitted.", "The couplings are from the energies of collinear orders, with the relaxed crystal held. 10 runs were made, in cells of up to 36 atoms, of which 1 is left out, for moments that changed their sizes or directions. The k-meshes have 40 to 75 points. The order's distortion, which is averaged out of the structure, is left out of these runs too. It lowers the calculated order, so the model can understate that order's stability and its ordering temperature.", "They are fitted to E = −Σ J e·e over pairs of unit vectors, so a positive J favours parallel spins. There are 3 couplings, out to 8.5 Å, which take in those of longer bonds. Of the couplings, 2 are too small to tell from none, and taken as none. The fit misses the energies by 2.4 meV per spin, where those energies span 8.6 meV per spin. The spins are Ru 2.0 μB, by the orders' net moments.", "The chief couplings in meV, each with the first atom's number of such neighbours: Ru–Ru +1.18 (6 at 5.66 Å).", "All of one atom's couplings add up to: Ru +7.09 meV.", "In the model this order is stable against every small turn, so no spiral, canting or other order lies lower.", "In a classical Monte Carlo (UppASD) it orders at 14 K, against 27 K in mean field. In one direction its order has next to no stiffness, since its layers or chains are hardly coupled or since couplings cancel, and a lone layer or chain of such spins never quite orders. So the Monte Carlo's figure is only an estimate: the temperature at which the order spreads across the finite sample that was simulated, or across one of its layers. Whether and where the real crystal orders would depend on its anisotropy and on quantum fluctuations, which are left out. The Curie–Weiss temperature is +27 K for these classical spins.", "Magnons, by UppASD's linear spin-wave theory without anisotropy: their band is 11 meV wide, and some spins twist almost freely, at least in one direction, so no stiffness is given for the long waves.", "The remaining notes are on the crystal's structure and ground state.", "The magnetic order is undecided, since the lowest states are too close to rank with confidence.", "A distortion to a lower symmetry strains the crystal by up to 0.8% and shifts atoms by up to 0.03 Å, which is averaged out in the structure that is given.", "Without a U, the gap in r²SCAN of a compound with moments on an open d shell can be several times too narrow.", "The ground state leaves out spin–orbit coupling, which is strong on Ru, and can change or remove the moments, and with them the order and any gap."]}, "run_times": {"this_property": ["r²SCAN single point, 2 runs (18 atoms, 75 k-points, spin-polarised): 38 s to 7.8 min each on 4 vCPUs (Intel Xeon).", "r²SCAN single point, 2 runs (36 atoms, 48 k-points, spin-polarised): 28 to 36 s each on 16 vCPUs (Intel Xeon).", "r²SCAN single point, 6 runs (36 atoms, spin-polarised): from 29 s to 3.1 min (both of those: 45 k-points) on 16 vCPUs, summing to 6.3 min.", "UppASD, classical Heisenberg Monte Carlo temperature scan with the model's ground state and spin waves (2 spins and 6 couplings per cell, supercells of some thousands of spins): 20 s on 16 vCPUs (Intel Xeon).", "Together these used 2.6 vCPU-hours."]}}